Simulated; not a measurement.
{"formula": "Sc3Rh2PtGa3", "space_group": "P-62m", "property": "electric field gradients and quadrupole couplings", "method": {"name": "r²SCAN", "program": "dft", "known_error": "These runs use's own PAW data, which differ from the ground state's."}, "notes": ["The gradients are for atoms at rest. Vzz is the tensor's principal value of largest size. A coupling is the size of eQVzz/h, for the isotope's tabulated quadrupole moment Q (Stone, IAEA, INDC(NDS)-0833, 2021).", "Spin–orbit coupling is left out, which can move the gradients at and beside Pt. In our tests it moved some heavy elements' by next to nothing, and Bi's in Bi₂Se₃ by over half.", "We haven't compared a gradient at Pt with measurement, so the known error doesn't cover it."], "caution": "Some of these results are doubtful; see the notes after them.", "values": {"sites": {"Sc": {"Vzz_1e21_V_per_m2": 1.05, "asymmetry": 0.55, "isotope": "45Sc", "quadrupole_coupling_size_MHz": 5.58, "highest_NQR_line_MHz": 1.16}, "Rh": {"Vzz_1e21_V_per_m2": 12.2, "asymmetry": 0.0}, "Pt": {"Vzz_1e21_V_per_m2": 17.7, "asymmetry": 0.0, "Vzz_axis": "along c"}, "Ga": {"Vzz_1e21_V_per_m2": 3.3, "asymmetry": 0.12, "isotope": "69Ga", "quadrupole_coupling_size_MHz": 13.7, "highest_NQR_line_MHz": 6.84}}}, "structure": {"cell": {"a": 7.073, "c": 3.523}, "sites": [["Sc", "3f", 0.4016, 0, 0], ["Rh", "2d", "1/3", "2/3", 0.5], ["Pt", "1a", 0, 0, 0], ["Ga", "3g", 0.731, 0, 0.5]], "relaxed_in": "r²SCAN", "starting_structure": "a calculated one from the Open Quantum Materials Database"}, "ground_state": {"method": "r²SCAN", "program": "dft", "energy_above_hull_meV_per_atom": 47, "magnetic_order": "none"}, "notes_on_the_results": {"notes": ["By Löwdin's projections in the DFT code, Pt's d orbitals hold 8.96 electrons, and dxy + dx²−y² − (dxz + dyz)/2 − dz² is +0.03, with z along the axis of Vzz. These counts move charge from anions to cations, so they compare only between sites with like neighbours, and to about 0.03 electron. A positive imbalance makes Vzz more positive, but uneven p orbitals, which aren't counted, often outweigh it.", "The gradient at Pt is what is left of large parts that cancel.", "At Sc, Rh and Ga, a coarser mesh of k-points may change the gradient by up to a quarter, or by 0.04 × 10²¹ V/m² where it is small."]}, "run_times": {"this_property": ["r²SCAN single point with electric field gradients (9 atoms, 3,312 k-points): 2.7 min on 4 vCPUs (Intel Xeon).", "r²SCAN single point with electric field gradients on a coarser k-mesh as a check (9 atoms, 1,458 k-points): 42 s on 4 vCPUs (Intel Xeon).", "r²SCAN single point (9 atoms, 686 k-points): 29 s on 4 vCPUs (AMD EPYC).", "Together these used 16 vCPU-minutes."]}}